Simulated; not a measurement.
{"formula": "Sc2BiS", "space_group": "R-3m", "property": "Bader charges", "method": {"name": "r²SCAN, with Bader's analysis of the density", "program": "our DFT code", "known_error": "In our tests on over 100 crystals, our DFT code's and VASP's mean charges of an element differed by 0.01 e in the median, and by about 0.3 e at most, in perchlorates, where our DFT code's match a calculation with all the electrons."}, "notes": ["A Bader charge is not an oxidation state: in a salt it's usually smaller, and in an alloy it also counts how the atoms share the space.", "Our own script averages the atoms' charges, and gives any maximum of the density on a bond between two like atoms of a non-metal or metalloid to those atoms.", "Electrons between the atoms, as in an electride, count as an atom's unless the density has a maximum there.", "The values leave out spin–orbit coupling."], "values": {"mean_charges_e": {"Sc": 1.56, "Bi": -1.45, "S": -1.68}, "mean_basin_volumes_Å3": {"Sc": 11.8, "Bi": 37.1, "S": 27.0}}, "structure": {"cell": {"a": 3.901, "c": 19.978}, "sites": [["Sc", "6c", 0, 0, 0.2368], ["Bi", "3a", 0, 0, 0], ["S", "3b", 0, 0, 0.5]], "relaxed_in": "r²SCAN", "starting_structure": "a calculated one from the Alexandria database"}, "ground_state": {"method": "r²SCAN", "program": "our DFT code", "energy_above_hull_meV_per_atom": 94, "magnetic_order": "none"}, "run_times": {"this_property": ["Our DFT code, r²SCAN single point with Bader charges (4 atoms, 2,916 k-points): 19 s on 4 vCPUs (AMD EPYC)."]}}